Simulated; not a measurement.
{"material": "amorphous AlN", "nominal_atomic_percent": {"Al": 50.0, "N": 50.0}, "how_its_cells_were_made": "The learned potential PET-MAD-S 1.6 cooled 6 melts of about 100 atoms (starting temperature 3400 to 3800 K) at 75 to 83 K/ps, with its pressure corrected to DFT's, to 45% of their starting temperature, and then to 300 K in a few ps. VASP, in r²SCAN+rVV10 without spin, then relaxed each glass's atoms and volume at 0 K. Springs kept the hot anions from pairing. So fast a quench leaves more disorder than a real glass has, and the composition may really crystallise or unmix.", "cell": "Number 3 of 6. One cell's values scatter about the glass's.", "atoms_in_the_cell": {"Al": 50, "N": 50}, "structure": {"method": "A learned potential's quench, last relaxed in r²SCAN+rVV10 by our DFT code.", "cubic_cell_side_angstrom": 10.311, "positions_angstrom": {"Al": [[8.27, 4.91, 0.21], [7.81, 2.09, 1.32], [5.09, 8.09, 4.95], [0.93, 5.5, 9.84], [0.32, 3.37, 1.63], [9.31, 1.78, 3.68], [7.56, 8.44, 6.1], [10.2, 7.18, 4.98], [5.55, 1.49, 9.61], [3.75, 6.38, 8.78], [5.4, 5.32, 3.32], [6.03, 7.14, 0.67], [7.57, 5.6, 5.45], [10.07, 0.56, 0.37], [8.15, 4.42, 2.98], [9.05, 9.16, 7.98], [4.53, 9.31, 2.18], [4.51, 8.87, 8.48], [2.27, 8.42, 3.54], [2.19, 4.44, 7.1], [1.15, 0.94, 8.36], [6.85, 3.59, 7.82], [7.56, 7.43, 2.93], [2.02, 7.73, 10.16], [3.15, 10.11, 0.27], [1.55, 1.84, 5.96], [3.32, 6.44, 1.52], [5.16, 2.02, 2.21], [6.17, 2.86, 4.82], [2.21, 1.01, 3.08], [4.14, 0.28, 5.04], [2.71, 6.18, 4.7], [9.76, 6.51, 7.38], [6.94, 6.65, 8.46], [5.17, 5.56, 6.32], [0.39, 4.34, 4.53], [8.86, 3.13, 5.87], [3.08, 3.3, 3.93], [7.22, 10.0, 1.1], [2.96, 2.22, 0.82], [7.06, 0.11, 4.08], [0.35, 6.44, 2.3], [5.92, 0.47, 6.91], [10.26, 3.59, 8.39], [9.73, 9.37, 2.83], [2.42, 8.79, 6.75], [8.0, 1.2, 8.4], [0.11, 9.82, 5.31], [5.75, 4.33, 0.5], [9.07, 7.72, 0.24]], "N": [[9.54, 7.58, 3.31], [9.62, 1.82, 1.8], [9.06, 9.42, 1.09], [3.96, 9.11, 3.9], [2.13, 6.57, 2.94], [7.35, 3.83, 1.41], [4.92, 3.46, 3.51], [0.1, 2.54, 5.01], [8.94, 0.09, 4.25], [1.75, 7.67, 5.34], [4.55, 0.02, 9.49], [9.52, 8.3, 6.3], [7.97, 3.0, 4.23], [6.19, 8.61, 1.72], [1.48, 2.7, 7.65], [6.87, 4.86, 9.21], [10.03, 4.71, 2.81], [10.08, 4.1, 10.24], [6.82, 8.59, 4.43], [4.43, 9.32, 6.56], [8.67, 2.92, 7.66], [5.03, 5.78, 1.55], [1.1, 9.87, 3.45], [7.34, 1.08, 10.16], [5.83, 1.05, 5.15], [3.13, 8.44, 1.17], [3.72, 0.75, 1.92], [9.47, 5.5, 5.67], [6.12, 1.95, 7.95], [2.03, 2.86, 2.3], [7.84, 6.61, 0.99], [1.35, 0.06, 6.62], [1.7, 0.94, 10.22], [7.15, 5.77, 3.69], [2.91, 1.62, 4.72], [0.71, 5.33, 7.99], [3.79, 5.24, 7.42], [8.72, 7.43, 8.7], [2.14, 4.47, 5.12], [2.71, 8.14, 8.48], [4.55, 6.3, 4.72], [0.42, 7.03, 0.5], [4.74, 2.78, 0.46], [5.38, 7.35, 9.2], [9.75, 0.35, 8.83], [2.69, 5.89, 10.2], [7.47, 9.88, 7.33], [6.73, 6.81, 6.62], [6.72, 0.99, 2.43], [6.46, 4.2, 6.11]]}}, "density": {"method": "The volume that VASP's r²SCAN+rVV10 gave after the learned potential's quench.", "known_error": "It was 4% from the measured density (root mean square) in 45 oxide glasses and dense films.", "g_per_cm3": 3.1}, "thermal_conductivity": {"method": "Calculated by the harmonic theory of Allen and Feldman, in r²SCAN+rVV10 without spin, by our plane-wave PAW DFT code. That relaxed the cell's atoms again at its volume, to 0.003 eV/Å, and found its force constants by perturbation theory, at 500 eV and Γ. They were interpolated to 4×4×4 wavevectors, with the long-ranged forces of the Born charges. A mode's diffusivity sums its couplings to the others by the heat flux, and we gave that sum's delta function a Gaussian's standard deviation of 1.7 meV, which is four spacings of the lower half of the modes. The modes have Bose–Einstein statistics, and the structure is frozen at every temperature. Anharmonicity, the long free paths of sound waves, any electrons' heat and a film's interfaces are left out.", "known_error": "It usually reads low, and it failed its check on films. For about 55 bulk oxide glasses at room temperature, it gave a median 0.8 of the measured value, and 0.65 to 1.1 for eight in ten. About a quarter of those were measured as diffusivities, which we multiplied by our own heat capacities. For 19 oxide and nitride films the median was 0.8 too, but that range was 0.5 to 1.6, and it predicted the changes between one laboratory's films no better than assuming none. In–Zn and In–Ga–Zn oxides read 0.45 to 0.75, and no oxide of Hf or Zr could be checked. Other temperatures are nearly unchecked, and the cold values can be much lower still, as Si₃N₄'s was at 100 K.", "cautions": ["Some of these results are doubtful; see the notes after them."], "at_300_k_w_per_m_k": 1.7, "along_x_y_and_z_at_300_k_w_per_m_k": [1.59, 1.75, 1.74], "by_temperature_w_per_m_k": {"100 K": 0.603, "150 K": 1.0, "200 K": 1.31, "250 K": 1.53, "300 K": 1.7, "400 K": 1.9, "500 K": 2.02, "600 K": 2.09}, "notes_on_the_results": {"cautions": ["In this cell, halving or doubling the Gaussian changes the value at 100 K by 20%."]}}, "dielectric_response": {"method": "Perturbation theory in r²SCAN+rVV10 by our DFT code, on a shifted 2×2×2 mesh, with the ions' part from the harmonic modes at Γ. One soft mode can dominate that part in a cell.", "known_error": "These weren't themselves checked against measurements. In 356 oxide cells both constants were a median 2% above those of a method in VASP, whose static constant erred by about 25% against measured oxides. That one was 1.6 to 1.8 times too high for five of nine films with much La or Zr, and only 0.4 to 0.6 of the four highest measured constants, those of Nb₂O₅, SrTa₂O₆, LaLuO₃ and a bismuth borate.", "electronic_dielectric_constant": 4.43, "static_dielectric_constant": 10.5, "mean_born_charges_e": {"Al": 2.6, "N": -2.6}}, "run_times": ["r²SCAN+rVV10 relaxation, perturbation theory with a field and Allen–Feldman sums in our DFT code (100 atoms): 312 s on 16 vCPUs (AMD EPYC)."]}